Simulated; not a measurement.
{"formula": "Cs2Zn3NpF12", "space_group": "R-3m", "property": "electric field gradients and quadrupole couplings", "method": {"name": "r²SCAN+U (U = 1 eV on Np)", "program": "dft", "known_error": "In our tests on 74 crystals, none a known magnet or with a U, 83 quadrupole couplings lay typically 10% from the measured ones, but small ones can be far off, and in four salts with nearly degenerate d orbitals Fe's Mössbauer splittings were mostly 1.6 to 3 times too large."}, "notes": ["The gradients are for atoms at rest. Vzz is the tensor's principal value of largest size. A coupling is the size of eQVzz/h, for the isotope's tabulated quadrupole moment Q (Stone, IAEA, INDC(NDS)-0833, 2021). A site's number counts its element's sites in the structure's order.", "Spin–orbit coupling is left out, which can move the gradients at and beside Np. In our tests it moved some heavy elements' by next to nothing, and Bi's in Bi₂Se₃ by over half.", "The gradients are those of the magnetic state, whose order, uneven filling of the orbitals or slight distortion can give a site a gradient or an asymmetry that the structure's symmetry forbids. Where it makes a site's atoms differ, the largest is given. An NQR line leaves out the hyperfine field of that order, which would split it.", "The remaining notes are on the crystal's structure and ground state.", "The ground state's moments on neptunium are the spins alone, without the orbital moments that spin–orbit coupling brings. The real moments on neptunium, and their order, may be quite different, or they may vanish.", "r²SCAN+U can choose the wrong magnetic order, or give one to a crystal that really has none."], "caution": "The crystal's structure or ground state is in some doubt; see the notes after the results.", "structure": {"cell": {"a": 7.476, "c": 19.397}, "sites": [["Cs", "6c", 0, 0, 0.4009], ["Zn", "9d", 0.5, 0, 0.5], ["Np", "3a", 0, 0, 0], ["F", "18h", 0.1297, 0.8703, 0.1727], ["F", "18h", 0.1452, 0.8548, 0.9434]], "relaxed_in": "r²SCAN+U (U = 1 eV on Np)", "starting_structure": "a calculated one from the Alexandria database"}, "values": {"sites": {"Cs": {"Vzz_1e21_V_per_m2": 0.34, "asymmetry": 0.0, "isotope": "133Cs", "quadrupole_coupling_size_MHz": 0.028, "highest_NQR_line_MHz": 0.006}, "Zn": {"Vzz_1e21_V_per_m2": 7.41, "asymmetry": 0.21, "Vzz_axis": "along c (towards a neighbouring F)", "isotope": "67Zn", "quadrupole_coupling_size_MHz": 21.9, "highest_NQR_line_MHz": 6.5}, "Np": {"Vzz_1e21_V_per_m2": null}, "F1": {"Vzz_1e21_V_per_m2": 8.39, "asymmetry": 0.21}, "F2": {"Vzz_1e21_V_per_m2": 4.13, "asymmetry": 0.54}}}, "ground_state": {"method": "r²SCAN+U", "program": "dft", "energy_above_hull_meV_per_atom": 29, "magnetic_order": "ferromagnetic", "kind_of_order_is_decided_in_this_method": false}, "notes_on_the_results": {"notes": ["In 10²¹ V/m², Vzz comes out as +45.8 (asymmetry 0.00) at Np. That isn't given as a value, since the f shell may be partly filled, and this calculation can't be relied on for which of its orbitals are filled.", "The remaining notes are on the crystal's structure and ground state.", "The magnetic order is undecided, since the lowest states are too close to rank with confidence. The spins lie 7.5 Å or more apart and hardly couple, so they would be paramagnetic at all but the lowest temperatures.", "The electrons with a U may settle in several states, and this is the lowest that a search found in this cell."]}, "run_times": {"this_property": ["r²SCAN+U single point with electric field gradients (18 atoms, 128 k-points, spin-polarised): 22 s on 16 vCPUs (Intel Xeon)."]}}